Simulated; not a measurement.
{"formula": "Na2SrBe2F8", "space_group": "R-3m", "property": "effective masses", "method": {"name": "r²SCAN without spin–orbit coupling or phonons, as the bare bands' conductivity masses, averaged over each edge's carriers at 300 K", "program": "The DFT code and BoltzTraP2 26.3.1", "known_error": "We have no test on bands as narrow as its holes', whose masses depend strongly on the functional, and whose real carriers often hop as small polarons, while in our tests the electrons' masses of 12 semiconductors were 8% off HSE06's."}, "notes": ["A carrier's mass is the harmonic mean over directions.", "The distance to the next band is the least at one k-point, among the states within 0.1 eV of the edge.", "The remaining notes are on the crystal's structure and ground state.", "The gap of a halide in r²SCAN is typically 25 to 35% too narrow, by our tests."], "structure": {"cell": {"a": 5.229, "c": 18.744}, "sites": [["Na", "6c", 0, 0, 0.2], ["Sr", "3a", 0, 0, 0], ["Be", "6c", 0, 0, 0.4083], ["F", "6c", 0, 0, 0.3247], ["F", "18h", 0.1609, 0.8391, 0.5652]], "relaxed_in": "r²SCAN", "starting_structure": "a calculated one, made by putting other elements into a structure from the Materials Project or the Crystallography Open Database and relaxing it with the learned potential PET-OMat"}, "values": {"electron_mass_mₑ": 0.57, "electron_masses_by_direction_mₑ": {"in the ab plane": 0.54, "along c": 0.65}, "electron_density_of_states_mass_mₑ": 0.57, "effective_density_of_conduction_states_at_300_K_per_cm3": 1.1e+19, "conduction_bottom_at": "Γ", "distance_to_the_next_conduction_band_eV": 2.45, "hole_mass_mₑ": 5.8, "hole_masses_by_direction_mₑ": {"in the ab plane": 4.2, "along c": 25}, "hole_density_of_states_mass_mₑ": 7.8, "effective_density_of_valence_states_at_300_K_per_cm3": 5.4e+20, "valence_top_at": "Γ", "distance_to_the_next_valence_band_eV": 0.0}, "ground_state": {"method": "r²SCAN", "program": "dft", "energy_above_hull_meV_per_atom": 16, "magnetic_order": "none"}, "run_times": {"this_property": ["r²SCAN single point with band energies, 3 runs (13 atoms, 108 k-points): from 9 s (bands at 56 k-points) to 17 s (bands at 93 k-points) on 4 vCPUs (Intel Xeon), summing to 38 s.", "r²SCAN single point with band energies, 2 runs (13 atoms, 108 k-points, bands at 320 k-points): 5 to 6 s each on 16 vCPUs (AMD EPYC).", "BoltzTraP2, band interpolation and Boltzmann transport (13 atoms, 10 bands, 170 irreducible k-points): 7 s on 4 vCPUs (AMD EPYC).", "Together these used 5.9 vCPU-minutes."]}}